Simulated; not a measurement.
{"formula": "ZrGeTe4", "space_group": "Cmc2_1", "property": "relaxed structure and ground state", "method": {"name": "r²SCAN+rVV10", "program": "dft", "spin_orbit_shift_from": {"band gap": "r²SCAN+rVV10+SOC", "formation energy": "r²SCAN+rVV10+SOC"}, "in_general": "The crystal is relaxed with density functional theory in a plane-wave PAW code, using r²SCAN+rVV10, with spin. That is r²SCAN, a meta-GGA functional, with the nonlocal rVV10 term for dispersion forces. DFT starts from a learned potential's guess (PET-MAD or PET-OMat) where that lies near the starting structure, and from the starting structure too where the guess goes far. A few collinear magnetic orders are tried wherever a moment survives, and the relaxation keeps the starting symmetry unless such an order lowers it. All this is at 0 K, for perfectly ordered crystals, without zero-point energy, spin–orbit coupling or a Hubbard U."}, "values": {"volume_Å3_per_atom": 29.95, "density_g_per_cm3": 6.23, "formation_energy_eV_per_atom": -0.602, "cohesive_energy_eV_per_atom": 3.94, "band_gap_eV": 0.46, "least_direct_gap_eV": 0.55, "formation_energy_with_spin_orbit_eV_per_atom": -0.595, "band_gap_with_spin_orbit_eV": 0.37, "magnetic_order": "none"}, "structure": {"cell": {"a": 4.007, "b": 16.194, "c": 11.078}, "sites": [["Zr", "4a", 0, 0.1529, 0], ["Ge", "4a", 0, 0.2716, 0.1911], ["Te", "4a", 0, 0.1208, 0.7264], ["Te", "4a", 0, 0.2217, 0.4233], ["Te", "4a", 0, 0.3994, 0.6859], ["Te", "4a", 0, 0.4815, 0.4698]], "relaxed_in": "r²SCAN+rVV10", "starting_structure": "a measured one from the Crystallography Open Database", "before_relaxation": {"space_group": "Cmc2_1", "cell": {"a": 3.979, "b": 15.93, "c": 10.996}, "sites": [["Zr", "4a", 0, 0.1516, 0], ["Ge", "4a", 0, 0.2722, 0.1904], ["Te", "4a", 0, 0.1187, 0.7267], ["Te", "4a", 0, 0.221, 0.4236], ["Te", "4a", 0, 0.4, 0.6875], ["Te", "4a", 0, 0.4846, 0.4709]]}}, "measured": ["Measured at 150 K: a = 3.979 Å, b = 15.930 Å and c = 10.996 Å (Lee et al., Acta Crystallographica E, 2007; COD 2215468). The relaxed volume is 3.1% larger. In the measured cell, the relaxed fractional coordinates put every atom within 0.05 Å of its measured place."], "notes_on_the_results": {"notes": ["Relaxed ZrGeTe₄: space group Cmc2_1, 12 atoms in the primitive cell, 29.95 Å³ per atom, 6.23 g/cm³", "Neighbours: Zr has 1 Ge at 2.86 Å and 7 Te (4 at 2.98, 2 at 2.99 and 1 at 3.07 Å). Ge has 5 Te (2 at 2.68, 1 at 2.70 and 2 at 3.42 Å) and 1 Zr at 2.86 Å [2 more Te at 3.58 Å]. Te1 has 2 Ge at 2.68 Å (97° apart) and 1 Zr at 3.07 Å. Te2 has 1 Ge at 2.70 Å and 2 Zr at 2.98 Å. Te3 has 1 Te at 2.74 Å, 2 Zr at 2.99 Å and 2 Ge at 3.42 Å. Te4 has 1 Te at 2.74 Å and 2 Zr at 2.98 Å.", "The strongest bonds, judged by their lengths, form layers, and the shortest contact between those is Te–Te at 3.69 Å.", "DFT ends in this structure both from the starting structure and from a learned potential's guess.", "Formation energy: −0.602 eV per atom, from ω-Zr (space group P6/mmm, lower in r²SCAN+rVV10 than its usual form), Ge (space group Fd-3m) and trigonal Te (space group P3_121).", "Magnetism: no moments survive from a start with parallel spins.", "Band gap (r²SCAN+rVV10): 0.46 eV, indirect, from the zone-boundary point k = (0, 1, 0) to the zone-boundary point k = (0, 0, 0.5). The least direct gap is 0.55 eV, at the zone-boundary point k = (0, 1, 0). Here k is in the reciprocal axes of the conventional cell.", "Band gap in r²SCAN+rVV10, with spin–orbit coupling: 0.37 eV, against 0.46 eV without it. With it the least direct gap is 0.46 eV.", "In r²SCAN+rVV10 the coupling raises the formation energy by 0.007 eV per atom, to −0.595."]}, "run_times": {"this_calculation": ["r²SCAN+rVV10 single point, 3 runs (12 atoms): from 16 s (48 k-points) to 26 s (48 k-points, spin-polarised) on 4 vCPUs (AMD EPYC), summing to 63 s.", "r²SCAN+rVV10 single point, 2 runs (12 atoms, 160 k-points): 8 to 16 s each on 16 vCPUs (AMD EPYC).", "r²SCAN+rVV10 relaxation, 3 runs (12 atoms): from 11 s (48 k-points, 6 steps) to 18 s (81 k-points, 8 steps) on 16 vCPUs (AMD EPYC), summing to 42 s.", "r²SCAN+rVV10 single point with band energies, 2 runs (12 atoms, 81 k-points): 12 s (bands at 18 k-points) and 25 s (bands at 100 k-points) on 16 vCPUs (AMD EPYC).", "r²SCAN+rVV10+SOC single point with band energies (12 atoms, 48 k-points, bands at 10 k-points): 28 s on 16 vCPUs (AMD EPYC).", "Together these used 39 vCPU-minutes."]}}